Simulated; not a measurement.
{"material": "amorphous B₆₇Si₂₃La₁₀ oxide", "family": "silicate glasses and oxynitrides", "design": {"base": "B", "second": "Si", "second_percent": 23, "third": "La", "third_percent": 10, "fourth": null, "fourth_percent": 0, "nitrogen": 0}, "nominal_atomic_percent": {"B": 25.62, "La": 3.82, "O": 61.76, "Si": 8.8}, "method": "One cell of this glass, which learned potentials quenched from the melt and DFT then relaxed. One cell's values scatter about the glass's. Springs kept the hot anions from pairing. So fast a quench leaves more disorder than a real glass has, and the composition may really crystallise or unmix. VASP then calculated the cells in r²SCAN+rVV10 at one k-point, without spin. A cell counts as relaxed if no force is over 0.15 eV/Å. A learned potential proposes how the ions follow a strain or a field, and directions in which it slides are pinned. That can leave one cell's modulus a fifth too high. The moduli are Voigt's averages, an upper bound. Neighbours are counted within 1.32 times the cation's usual distance to its three nearest anions, and their means are over the cations. The mean bond length averages each kind of bond's median. The formation energy is from the elements' crystals and molecules, whose runs had their own cutoff and k-meshes, with no correction. The electrons' responses are plain r²SCAN's. The spectrum is of independent electrons on a finer mesh, with the empty bands raised by HSE06's shift. Tauc's line is fitted where α is 30,000 to 200,000 per cm, and no gap is given where it ends well below the cells' lowest transitions. The index is at 633 nm, from ε∞ in a finite field, with that spectrum's dispersion.", "check_against_measurements": {"summary": "Against measurements on dense films and bulk glasses of oxides and oxynitrides, this method's mean error, and its root-mean-square error in a change, were: density 1% low and 5% (45 cases); Young's modulus 18% low and 21% (29 cases); index 1% high and 3% (34 cases); dielectric constant κ 3% low and 37% (76 cases); Tauc gap 13% low and 23% (31 cases, and 1 with no value). Over amorphous materials of all sorts, they were 1% high and 2% for 50 bond lengths, and 1% high and 13% for 53 coordination numbers. No formation energy or thermal conductivity was compared.", "properties": {"density": {"bar": "met", "least_change_taken_as_resolved": "12%"}, "Young's modulus": {"bar": "missed, with an error in a change of 21% (23% among films), against a bar of 11% and 64% for predicting no change", "least_change_taken_as_resolved": "26%"}, "refractive index": {"bar": "missed, with an error in a change of 4.1% among films, against a bar of 3.5% and 19% for predicting no change", "least_change_taken_as_resolved": "7%"}, "dielectric constant κ": {"bar": "missed, with an error in a change of 37% (45% among films), against a bar of 15% and 90% for predicting no change", "least_change_taken_as_resolved": "57%"}, "Tauc gap": {"bar": "missed, with an error in a change of 23%, against a bar of 9% and 39% for predicting no change", "least_change_taken_as_resolved": "26%"}, "mean bond length": {"bar": "missed, with an error in a change of 2.7% among films, against a bar of 2% and 22% for predicting no change", "least_change_taken_as_resolved": "4%"}, "mean coordination number": {"bar": "missed, with an error in a change of 13% (15% among films), against a bar of 10% and 69% for predicting no change", "least_change_taken_as_resolved": "17%"}}}, "atoms_in_the_cell": {"B": 26, "La": 4, "O": 63, "Si": 9}, "density_g_per_cm3": 2.692, "youngs_modulus_gpa": 51.75, "mean_coordination": 3.744, "mean_bond_length_angstrom": 1.675, "formation_energy_ev_per_atom": -2.761, "static_dielectric_constant": 5.771, "refractive_index": 1.569, "tauc_gap_ev": 6.668, "bulk_modulus_gpa": 26.889, "shear_modulus_gpa": 21.942, "electronic_dielectric_constant": 2.432, "hse06_gap_between_levels_at_gamma_ev": 6.33, "failures": [], "structure_from_the_learned_potential": {"cubic_cell_side_angstrom": 10.887, "positions_angstrom": {"B": [[1.09, 9.408, 4.756], [4.581, 5.874, 0.658], [1.904, 0.784, 2.142], [7.663, 5.902, 3.4], [5.75, 9.509, 2.161], [5.41, 0.192, 4.112], [7.546, 0.341, 0.049], [8.372, 3.659, 4.225], [0.849, 4.662, 1.765], [2.983, 8.078, 3.955], [7.795, 8.263, 2.396], [0.139, 7.35, 8.143], [2.589, 7.977, 8.304], [8.376, 3.042, 1.831], [3.353, 9.398, 1.805], [2.498, 9.754, 6.783], [3.385, 7.903, 10.702], [9.789, 4.137, 0.156], [9.526, 6.081, 9.475], [3.093, 1.287, 4.2], [8.722, 10.568, 2.268], [9.949, 10.848, 4.449], [2.056, 2.454, 6.171], [6.668, 5.712, 7.536], [10.611, 1.715, 8.498], [1.398, 0.056, 8.587]], "La": [[4.343, 10.784, 9.9], [6.597, 3.453, 10.042], [10.536, 6.609, 4.483], [6.348, 2.225, 6.525]], "O": [[1.957, 1.278, 3.43], [8.204, 7.131, 3.086], [10.796, 6.309, 9.051], [6.993, 3.08, 1.716], [2.887, 4.666, 4.123], [2.085, 4.041, 1.747], [2.83, 8.375, 0.951], [3.971, 4.369, 8.915], [3.912, 5.859, 1.875], [6.543, 8.405, 1.902], [10.66, 9.648, 4.452], [8.532, 6.985, 9.212], [1.107, 1.521, 1.263], [6.897, 3.312, 4.259], [9.937, 2.484, 7.623], [4.727, 1.995, 8.513], [0.009, 2.179, 9.761], [2.813, 6.592, 8.314], [3.18, 8.601, 9.512], [3.856, 5.134, 6.428], [4.606, 3.468, 2.711], [9.008, 3.197, 2.996], [8.072, 10.383, 9.995], [10.04, 7.506, 7.131], [6.118, 10.27, 3.228], [1.573, 8.294, 4.121], [8.978, 3.179, 5.413], [1.119, 8.237, 8.275], [4.245, 6.841, 10.635], [4.734, 9.802, 1.284], [3.095, 1.92, 5.441], [3.633, 8.903, 3.143], [5.929, 0.462, 5.296], [8.48, 5.158, 4.21], [0.234, 0.512, 8.046], [8.111, 9.165, 7.646], [7.59, 6.548, 6.873], [8.174, 0.437, 1.296], [5.531, 6.342, 7.994], [1.61, 0.133, 9.94], [4.201, 0.71, 3.683], [9.965, 0.743, 5.541], [6.871, 4.388, 7.754], [9.13, 4.924, 10.119], [8.773, 9.193, 2.283], [6.46, 1.119, 10.682], [1.829, 10.142, 5.636], [5.488, 4.929, 0.332], [2.521, 10.586, 1.674], [6.51, 5.434, 2.878], [5.824, 9.98, 8.594], [3.073, 8.585, 7.033], [8.973, 3.098, 0.585], [3.552, 7.079, 4.649], [0.115, 4.412, 0.613], [0.807, 2.667, 5.658], [2.667, 2.413, 10.089], [1.331, 5.968, 5.765], [2.503, 10.694, 7.826], [0.398, 5.49, 2.712], [2.289, 2.782, 7.494], [7.598, 0.938, 7.819], [9.268, 0.34, 3.338]], "Si": [[4.052, 5.686, 7.955], [3.356, 4.537, 2.608], [6.15, 3.828, 2.896], [2.845, 5.754, 5.314], [8.484, 7.62, 7.697], [10.158, 2.273, 6.015], [7.369, 10.373, 8.476], [3.393, 2.883, 8.685], [1.309, 1.627, 10.572]]}}, "structure_relaxed_by_dft": {"cubic_cell_side_angstrom": 10.896, "positions_angstrom": {"B": [[1.122, 9.434, 4.758], [4.567, 5.865, 0.654], [1.902, 0.786, 2.162], [7.659, 5.91, 3.415], [5.747, 9.532, 2.154], [5.414, 0.198, 4.116], [7.561, 0.347, 0.053], [8.389, 3.664, 4.22], [0.847, 4.658, 1.78], [3.017, 8.085, 3.962], [7.785, 8.282, 2.419], [0.143, 7.339, 8.096], [2.58, 7.995, 8.299], [8.381, 3.022, 1.821], [3.361, 9.413, 1.811], [2.523, 9.783, 6.787], [3.363, 7.901, 10.71], [9.804, 4.107, 0.133], [9.56, 6.047, 9.432], [3.094, 1.293, 4.22], [8.725, 10.59, 2.284], [9.975, 10.867, 4.458], [2.063, 2.464, 6.189], [6.651, 5.724, 7.552], [10.622, 1.716, 8.507], [1.398, 0.051, 8.599]], "La": [[4.349, 10.798, 9.907], [6.602, 3.451, 10.045], [10.56, 6.632, 4.471], [6.359, 2.228, 6.518]], "O": [[1.95, 1.279, 3.454], [8.178, 7.158, 3.136], [10.825, 6.281, 8.989], [6.992, 3.063, 1.711], [2.906, 4.661, 4.143], [2.08, 4.022, 1.768], [2.845, 8.381, 0.966], [3.938, 4.388, 8.946], [3.903, 5.853, 1.878], [6.538, 8.426, 1.901], [10.704, 9.672, 4.441], [8.566, 6.968, 9.2], [1.107, 1.523, 1.275], [6.903, 3.307, 4.26], [9.958, 2.491, 7.628], [4.741, 2.023, 8.532], [0.012, 2.179, 9.775], [2.797, 6.608, 8.314], [3.138, 8.612, 9.528], [3.86, 5.143, 6.45], [4.604, 3.461, 2.711], [9.015, 3.199, 2.983], [8.093, 10.407, 10.003], [10.033, 7.497, 7.096], [6.122, 10.297, 3.219], [1.612, 8.312, 4.14], [9.0, 3.183, 5.407], [1.104, 8.253, 8.224], [4.209, 6.825, 10.631], [4.734, 9.83, 1.271], [3.107, 1.928, 5.459], [3.666, 8.917, 3.15], [5.925, 0.458, 5.308], [8.488, 5.165, 4.214], [0.236, 0.51, 8.057], [8.126, 9.173, 7.662], [7.563, 6.563, 6.883], [8.189, 0.451, 1.301], [5.52, 6.35, 8.034], [1.602, 0.125, 9.957], [4.199, 0.716, 3.691], [9.992, 0.742, 5.559], [6.849, 4.394, 7.762], [9.172, 4.882, 10.071], [8.763, 9.212, 2.302], [6.463, 1.115, 10.687], [1.858, 10.175, 5.638], [5.489, 4.93, 0.332], [2.513, 10.595, 1.694], [6.515, 5.426, 2.878], [5.838, 9.979, 8.619], [3.091, 8.608, 7.039], [8.964, 3.083, 0.564], [3.586, 7.073, 4.643], [0.096, 4.397, 0.643], [0.817, 2.681, 5.668], [2.67, 2.395, 10.106], [1.344, 6.0, 5.761], [2.514, 10.715, 7.843], [0.417, 5.509, 2.723], [2.292, 2.784, 7.515], [7.604, 0.951, 7.839], [9.272, 0.349, 3.358]], "Si": [[4.04, 5.699, 7.982], [3.353, 4.53, 2.619], [6.152, 3.818, 2.889], [2.862, 5.763, 5.321], [8.486, 7.624, 7.692], [10.177, 2.28, 6.019], [7.384, 10.387, 8.487], [3.391, 2.895, 8.706], [1.307, 1.618, 10.594]]}}, "run_times": ["melt and quench on the learned potential PET-MAD-S 1.6 (with VASP's single points, to correct its pressure), 6 runs (102 atoms): 6,392 to 7,570 s each on 4 vCPUs (AMD EPYC).", "r²SCAN+rVV10 relaxation in VASP, 6 runs (102 atoms): 527 to 1,559 s each on 16 vCPUs (AMD EPYC).", "r²SCAN response to a field in VASP, 4 runs (102 atoms): 1,150 to 2,785 s each on 16 vCPUs (AMD EPYC, Intel Xeon).", "r²SCAN+rVV10 force constants in VASP, 4 runs (102 atoms): 603 to 876 s each on 16 vCPUs (AMD EPYC).", "r²SCAN+rVV10 elastic constants in VASP, 5 runs (102 atoms): 820 to 1,484 s each on 16 vCPUs (AMD EPYC, Intel Xeon).", "HSE06 levels in VASP, 4 runs (102 atoms): 175 to 253 s each on 16 vCPUs (AMD EPYC).", "r²SCAN optical spectrum in VASP, 4 runs (102 atoms): 519 to 859 s each on 16 vCPUs (AMD EPYC, Intel Xeon).", "r²SCAN+rVV10 elastic constants in VASP, with no result: 474 s on 16 vCPUs (AMD EPYC)."]}